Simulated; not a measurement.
{"formula": "C5H9N3O", "space_group": "P2_1/c", "property": "relaxed structure and formation energy", "method": {"name": "r²SCAN+rVV10", "program": "dft", "known_error": "On molecular and organic crystals with hydrogen in our tests, none with a Hubbard U, it put 14 formation energies 0.1 eV per atom below their measured enthalpies, and made volumes 5% too small, on average. Its competing phases and elements may have used any of our builds. Put on one zero, their energies agreed within 0.13 meV per atom in nine of ten, but about one magnetic run in fifty ended in another state."}, "notes": ["The hull is built from a list of measured and predicted phases of these elements, in the same method. Most of those were relaxed by a learned potential and then loosely by DFT, which in a few left the potential's cell as it was.", "The formation energy leaves out zero-point energy, which matters with so much hydrogen, and in our tests those of compounds rich in N–H bonds lay 0.06 to 0.19 eV per atom below their measured enthalpies.", "The cohesive energy is relative to free atoms, and not to free molecules.", "An organic compound can lie far above the hull and still keep, since its bonds change only over high barriers.", "The groups are judged by their atoms' distances, and leave out bonds to metals.", "A label such as C1 counts that element's sites, in the structure's order.", "The formation energy is relative to graphite, H₂ molecules, O₂ molecules and N₂ molecules.", "In a crystal of molecules, the gap in r²SCAN+rVV10 was typically 35 to 45% narrower than by G₀W₀ in our tests."], "structure": {"cell": {"a": 8.757, "b": 5.334, "c": 14.185, "beta": 120.55}, "sites": [["C", "4e", 0.051, 0.0985, 0.1601], ["C", "4e", 0.0743, 0.2383, 0.591], ["C", "4e", 0.1762, 0.1765, 0.2654], ["C", "4e", 0.3966, 0.5267, 0.3417], ["C", "4e", 0.4183, 0.5742, 0.6172], ["H", "4e", 0.0043, 0.2355, 0.5026], ["H", "4e", 0.0374, 0.0599, 0.8619], ["H", "4e", 0.1449, 0.5581, 0.8652], ["H", "4e", 0.3442, 0.0769, 0.4219], ["H", "4e", 0.3233, 0.0486, 0.0513], ["H", "4e", 0.3296, 0.5826, 0.1001], ["H", "4e", 0.3669, 0.5304, 0.4078], ["H", "4e", 0.3858, 0.7181, 0.3118], ["H", "4e", 0.3873, 0.5661, 0.683], ["O", "4e", 0.4068, 0.6761, 0.0799], ["N", "4e", 0.2013, 0.0702, 0.647], ["N", "4e", 0.2131, 0.0973, 0.3671], ["N", "4e", 0.2608, 0.123, 0.7543]], "relaxed_in": "r²SCAN+rVV10", "before_relaxation": {"source": "a measured one from the Crystallography Open Database", "space_group": "P2_1/c", "cell": {"a": 8.977, "b": 5.547, "c": 14.418, "beta": 120.32}, "sites": [["C", "4e", 0.057, 0.105, 0.1619], ["C", "4e", 0.0808, 0.2394, 0.5952], ["C", "4e", 0.1765, 0.1754, 0.2645], ["C", "4e", 0.397, 0.5066, 0.3414], ["C", "4e", 0.4248, 0.5884, 0.6216], ["H", "4e", 0.0166, 0.2456, 0.5206], ["H", "4e", 0.0226, 0.0199, 0.8584], ["H", "4e", 0.1518, 0.53, 0.8615], ["H", "4e", 0.3178, 0.083, 0.4106], ["H", "4e", 0.3398, 0.0138, 0.0651], ["H", "4e", 0.3497, 0.596, 0.0984], ["H", "4e", 0.3778, 0.5084, 0.4018], ["H", "4e", 0.3897, 0.6716, 0.3171], ["H", "4e", 0.4029, 0.5871, 0.681], ["O", "4e", 0.4106, 0.6734, 0.0828], ["N", "4e", 0.206, 0.0802, 0.6499], ["N", "4e", 0.2105, 0.0992, 0.3647], ["N", "4e", 0.2622, 0.1343, 0.7553]]}}, "values": {"formation_energy_eV_per_atom": -0.184, "energy_above_hull_meV_per_atom": 201, "cohesive_energy_eV_per_atom": 4.45, "band_gap_eV": 4.53, "gap_is_direct": true, "least_direct_gap_eV": 4.53, "density_g_per_cm3": 1.48, "volume_Å3_per_atom": 7.93, "magnetic_order": "none", "covalent_groups_of_non_metals_per_formula_unit": {"C5H9N3O": 1}, "dimensions_of_bonding": 0, "is_polar": false, "nearest_neighbours_Å": {"H–O": 0.99, "H–N": 1.01, "C–H": 1.08, "C–N": 1.33}, "neighbours": {"C1": "1 H at 1.08 Å and 2 C at 1.39 and 1.40 Å (C–C–C 104°)", "C2": "1 H at 1.08 Å, 1 N at 1.33 Å and 1 C at 1.40 Å (N–C–C 112°)", "C3": "2 N at 1.36 and 1.37 Å and 1 C at 1.39 Å", "C4": "2 H at 1.09 Å (108° apart), 1 N at 1.45 Å and 1 C at 1.52 Å (N–C–C 113°)", "C5": "2 H at 1.10 Å (107° apart), 1 O at 1.42 Å and 1 C at 1.52 Å (O–C–C 110°)", "H1, H2, H5, H7, H8 and H9": "1 C at 1.08 to 1.10 Å", "H3": "1 N at 1.01 Å, facing 1 N at 2.95 Å (N–H···N 126°, beyond van der Waals contact)", "H4": "1 N at 1.01 Å, facing 1 O at 2.26 Å (N–H···O 134°)", "H6": "1 O at 0.99 Å, facing 1 N at 1.77 Å (O–H···N 175°)", "O": "1 H at 0.99 Å and 1 C at 1.42 Å", "N1": "1 C at 1.33 Å and 1 N at 1.36 Å (C–N–N 105°)", "N2": "2 H at 1.01 Å (111° apart) and 1 C at 1.37 Å", "N3": "2 C at 1.36 and 1.45 Å and 1 N at 1.36 Å"}, "lowest_mixture_of_other_formulas": [{"formula": "NH3", "space_group": "P2_13", "share_of_atoms": 0.444, "formation_energy_eV_per_atom": -0.365, "structure_is_from": "the Materials Project"}, {"formula": "NH4CH2O2N", "space_group": "Ibam", "share_of_atoms": 0.306, "formation_energy_eV_per_atom": -0.731, "structure_is_from": "the Materials Project"}, {"formula": "C", "share_of_atoms": 0.25}], "energy_above_that_mixture_meV_per_atom": 201}, "measured": ["Measured at 294 K: a = 8.977 Å, b = 5.547 Å, c = 14.418 Å and β = 120.32° (Zhang and He, Acta Crystallographica E, 2006; COD 2210873). The relaxed volume is 7.9% smaller. In the measured cell, the relaxed fractional coordinates put every atom but H within 0.12 Å of its measured place, and every H within 0.27 Å. A measured place of H is often rough, above all where it was found with X-rays, which hardly see H and put it too near the atom that it is bonded to.", "Measured: volume 8.61 Å³/atom (294 K, diffraction)."], "notes_on_the_results": {"notes": ["DFT reaches this structure both by itself and after a learned potential has taken the relaxation's first steps. No distortion of lower symmetry was looked for, except any that an order of spins or orbitals brings, so the crystal may be unstable against one.", "Its volume ends 8% smaller than in the measured structure from which it began. The calculation leaves out thermal and zero-point expansion.", "The strongest bonds, judged by their lengths, form separate C₅H₉ON₃ groups, and the shortest contact between those is H–N at 1.77 Å. Between atoms other than H it is O–N at 2.76 Å.", "Another structure of this formula, in space group P2_1/c too, made of separate C₅H₉ON₃ molecules whose atoms are bonded differently, lies 10 meV per atom below the crystal. That structure has a formation energy of −0.194 eV per atom and 8.5 Å³ per atom, and is listed with 72 atoms in its primitive cell. On its own mesh of k-points, that structure's gap is 3.0 eV in r²SCAN+rVV10.", "No moments survive from a start with parallel spins.", "The band gap is direct, at Γ."]}, "run_times": {"relaxation_and_ground_state": ["The learned potential PET-MAD, first guess at the structure, which DFT may not use (72 atoms): 33 s on 4 vCPUs (Intel Xeon).", "r²SCAN+rVV10 single point, 2 runs (72 atoms, 18 k-points, spin-polarised): 8 to 11 s each on 16 vCPUs (AMD EPYC).", "r²SCAN+rVV10 relaxation, 4 runs (72 atoms): from 18 s (12 k-points, 12 steps) to 32 s (18 k-points, 15 steps) on 16 vCPUs (AMD EPYC), summing to 88 s.", "r²SCAN+rVV10 single point with band energies, 3 runs (72 atoms, 18 k-points): from 8 s (bands at 8 k-points) to 22 s (bands at 56 k-points) on 16 vCPUs (AMD EPYC), summing to 40 s.", "Together these used 41 vCPU-minutes."]}}